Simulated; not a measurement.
{"material": "amorphous SiO₂/largely crystalline HfO₂ with an oxide layer of 75% Al and 25% Ho", "family": "dipole layers between amorphous silica and largely crystalline hafnia", "design": {"dopant": "Al", "codopant": "Ho", "share": 25}, "added_cations_1e14_per_cm2": {"Al": 5.44, "Ho": 1.81}, "method": "Learned potentials made this structure. NEP89 quenched the two films, and PET-MAD relaxed them, and then, with every mass set to 25 u, melted the middle of the stack at 5000 K, held it at 3200 K for 4.5 ps, cooled it to 1400 K in 9 ps and then to 100 K, and relaxed it. r²SCAN in our DFT code at 500 eV (PAW, Γ point, dipole correction) then relaxed it for up to 12 steps, towards 0.12 eV/Å. Atoms tagged 0 stayed where the potentials put them, and those tagged 2 moved as one body. The undoped stacks' and crystalline oxides' values were calculated beforehand in our DFT code, with the same PAW files. A threshold shift is the vacuum step of a blank, which is the same stack with a layer of HfO₂, less this stack's. The learned potential is poor for open 4f shells, so it melted Y in place of Ho, and only the DFT relaxation tells the two apart. There Ho is trivalent, with its 4f electrons held in the core, so their levels are left out of the gap.", "check_against_measurements": "This method missed its check: for six elements, differences between mean shifts were 0.32 V off, where 0.25 was allowed and predicting no change gives 0.44. That supports a large change's direction, and not its size. The other quantities are unchecked. Measured with Al alone, in other stacks: +40 mV for each 10¹⁴/cm² (Suarez-Segovia et al., IEEE Electron Device Letters), and +0.12 V for 0.56 nm of its oxide (Zheng et al., IEEE Transactions on Electron Devices, 2022). No measured shift was compared for Ho.", "limits": "There is no silicon channel, gate metal or fixed charge, and the layer was put at the interface by hand. The potentials have no explicit long-range electrostatics. PET-MAD's energies favour large dipoles more than r²SCAN's do, so it probably exaggerates differences between layers. The slab's free faces can set its gap. The melt's height is fixed by an assumed volume for each oxide, which the added thickness mostly repeats.", "note": "This is one small glass. Its step scatters from glass to glass by 0.6 to 1.2 V, depending on the layer, so only the mean of many is a prediction. A state's shares are as our DFT code divides it among the atoms, and another division would give other shares.", "caution": "Some of these results are doubtful; see the notes after them.", "zero_of_the_shifts": "The blank only adds HfO₂ to HfO₂, which should shift nothing, yet its vacuum step lies 0.26 ± 0.05 V from that of the stack with no layer, for an unknown cause. So the zero of these shifts is unsure by about that much, and those from the blank were mostly more negative than the measured ones.", "threshold_shift_of_all_cells_V": {"mean": 0.084, "standard_error": 0.072, "cells": 127, "mean_from_the_stack_with_no_layer": 0.348}, "r2SCAN": {"vacuum_step_hafnia_less_silica_eV": -0.646, "slab_gap_eV": 3.808, "highest_filled_state_shares": {"Si": 0.0, "O": 0.95, "Hf": 0.04, "Al": 0.0, "Ho": 0.01}, "lowest_empty_state_shares": {"Si": 0.02, "O": 0.51, "Hf": 0.45, "Al": 0.01, "Ho": 0.0}, "threshold_shift_V": -0.981, "largest_force_left_eV_per_angstrom": 0.113, "dopants": {"Al": {"effective_coordination_number": 4.1, "oxygen_bond_angstrom": 1.791, "share_of_its_oxygens_on_Si": 0.5, "share_of_its_oxygens_on_Hf": 0.55}, "Ho": {"effective_coordination_number": 5.47, "oxygen_bond_angstrom": 2.246, "share_of_its_oxygens_on_Si": 0.08, "share_of_its_oxygens_on_Hf": 0.92}}, "Si_O_Si_bridges": 41, "oxygens_on_one_Si": 14, "O_O_bonds": 0}, "structure_from_the_learned_potentials": {"cell_angstrom": [10.5, 10.5, 29.0], "elements": "Si Si O O Si O O Si O Si Si Si O O O O Si Si O O O O Si O O O O O Si O Si O O O O O Si O Si O Si O O O O O O O O O Si O Si Si Si Si O Si O O O O O Si Si O O O O O O Si O O O O O O Hf O O O O O Hf O O Hf O Hf O O Hf O O O Hf Hf O Hf Hf O O Hf O O O O Hf Hf O Hf Hf Hf O O O O Hf O O O O O O O Hf O Hf Hf O O Hf O O O O Hf Hf Hf O Hf O O O O Al Ho O O O Al Al O O Al Ho O O O O Al O Al", "tags": "10011110111001011101001010100101101010011100011111101000111000010011101011221221211222222111112112122221121222212121111222111111212221212121112211111111111111111111", "positions_angstrom": [[9.144, 6.106, 15.796], [10.06, 7.42, 6.509], [2.42, 7.739, 7.647], [3.764, 8.181, 9.959], [1.855, 10.449, 15.157], [0.703, 3.548, 9.704], [6.552, 4.444, 10.674], [6.4, 3.985, 7.055], [7.074, 0.641, 11.351], [5.943, 3.206, 13.665], [0.858, 1.088, 12.345], [7.18, 6.887, 6.202], [9.618, 8.591, 7.56], [5.043, 4.116, 12.711], [2.889, 2.609, 8.571], [0.808, 8.948, 9.926], [0.034, 4.705, 10.682], [7.774, 3.899, 9.772], [6.654, 5.325, 6.112], [10.01, 8.005, 12.157], [2.307, 5.9, 5.851], [6.117, 7.909, 5.472], [5.082, 4.763, 11.247], [0.992, 3.598, 7.045], [4.066, 4.073, 10.231], [8.722, 7.001, 5.643], [0.595, 6.239, 10.442], [6.251, 1.048, 8.619], [8.091, 9.01, 7.925], [0.452, 4.179, 15.273], [3.432, 8.661, 8.497], [4.665, 8.56, 12.438], [0.596, 10.314, 16.26], [0.709, 1.144, 8.493], [8.143, 2.278, 9.862], [4.889, 4.062, 7.625], [8.991, 7.832, 13.449], [2.571, 5.163, 8.326], [4.986, 8.916, 6.097], [2.178, 7.693, 11.89], [1.419, 10.426, 9.427], [2.658, 9.082, 15.091], [0.806, 8.001, 5.605], [0.138, 6.085, 7.269], [6.625, 2.439, 6.474], [5.173, 1.774, 13.873], [9.609, 1.052, 12.386], [9.21, 6.384, 14.187], [1.447, 2.419, 12.927], [9.007, 4.794, 10.184], [3.769, 7.679, 11.482], [2.778, 10.134, 8.49], [0.746, 7.725, 11.092], [1.266, 2.675, 8.38], [3.678, 4.028, 8.691], [6.469, 0.862, 6.994], [10.461, 4.383, 12.258], [7.94, 1.361, 12.51], [8.264, 7.4, 16.386], [7.447, 4.266, 8.254], [7.717, 10.283, 6.938], [4.834, 8.659, 7.703], [3.55, 8.438, 5.41], [7.393, 0.793, 9.75], [1.484, 5.181, 7.1], [7.299, 7.582, 7.688], [1.481, 0.616, 10.953], [8.053, 9.827, 9.37], [0.945, 0.09, 13.714], [5.354, 0.035, 6.069], [4.565, 6.258, 11.448], [2.321, 7.546, 6.032], [2.702, 1.228, 15.682], [5.865, 1.04, 16.151], [3.869, 4.362, 23.539], [6.314, 7.857, 23.586], [0.501, 2.776, 17.544], [6.634, 6.105, 21.774], [7.751, 0.857, 22.054], [1.566, 6.046, 18.714], [3.913, 6.102, 21.578], [9.72, 2.041, 14.832], [2.803, 7.973, 20.009], [9.168, 9.604, 21.577], [7.752, 4.356, 22.06], [9.122, 7.857, 23.535], [3.868, 0.858, 23.529], [2.502, 7.854, 22.056], [6.309, 0.852, 23.579], [7.143, 4.363, 18.134], [0.11, 0.764, 19.159], [7.827, 3.827, 19.9], [9.341, 9.714, 19.569], [8.422, 2.571, 17.639], [9.116, 0.859, 23.531], [5.205, 0.817, 19.494], [10.248, 6.16, 19.597], [10.416, 6.104, 23.163], [7.951, 8.178, 19.944], [2.503, 4.356, 22.06], [5.167, 9.603, 23.158], [6.633, 2.607, 21.772], [1.388, 9.605, 21.776], [4.44, 2.499, 16.136], [2.658, 0.764, 19.868], [6.313, 4.352, 23.59], [10.459, 4.262, 19.778], [9.161, 2.61, 21.578], [5.165, 6.103, 23.166], [2.499, 0.857, 22.059], [3.912, 2.613, 21.58], [6.975, 7.612, 18.253], [7.754, 7.854, 22.06], [4.373, 2.901, 19.515], [1.384, 6.104, 21.769], [0.098, 6.616, 16.411], [8.482, 6.025, 18.631], [5.677, 9.171, 17.622], [9.511, 2.588, 19.43], [9.12, 4.362, 23.536], [3.916, 9.602, 21.574], [1.382, 2.605, 21.769], [10.472, 8.267, 18.685], [8.116, 0.868, 19.914], [4.976, 6.945, 14.876], [9.468, 9.037, 14.557], [1.837, 0.992, 18.05], [6.226, 5.942, 17.196], [10.415, 9.604, 23.165], [3.667, 6.207, 19.392], [1.064, 7.853, 23.586], [1.058, 0.857, 23.588], [5.164, 2.605, 23.165], [2.917, 4.286, 19.974], [1.063, 4.353, 23.586], [5.297, 4.721, 19.338], [3.872, 7.856, 23.528], [4.182, 9.514, 19.448], [10.414, 2.606, 23.163], [4.193, 8.539, 16.266], [5.91, 3.867, 15.146], [9.964, 8.558, 16.752], [6.638, 9.604, 21.766], [9.162, 6.107, 21.578], [5.528, 9.33, 14.809], [3.087, 9.78, 17.715], [4.881, 5.648, 16.044], [6.804, 0.803, 18.045], [8.435, 9.615, 17.695], [7.428, 7.957, 13.132], [7.739, 0.462, 13.882], [5.76, 8.008, 13.667], [0.316, 3.494, 13.705], [7.405, 2.841, 12.923], [5.276, 7.603, 19.456], [6.074, 0.418, 14.579], [1.694, 4.736, 17.004], [3.756, 6.751, 17.188], [8.639, 4.645, 16.29], [3.625, 4.383, 16.015], [5.7, 2.866, 17.784], [9.597, 0.33, 14.332], [3.199, 2.51, 17.861], [9.697, 3.098, 16.295]]}, "structure_after_r2SCAN": {"cell_angstrom": [10.5, 10.5, 29.0], "elements": "Si Si O O Si O O Si O Si Si Si O O O O Si Si O O O O Si O O O O O Si O Si O O O O O Si O Si O Si O O O O O O O O O Si O Si Si Si Si O Si O O O O O Si Si O O O O O O Si O O O O O O Hf O O O O O Hf O O Hf O Hf O O Hf O O O Hf Hf O Hf Hf O O Hf O O O O Hf Hf O Hf Hf Hf O O O O Hf O O O O O O O Hf O Hf Hf O O Hf O O O O Hf Hf Hf O Hf O O O O Al Ho O O O Al Al O O Al Ho O O O O Al O Al", "tags": "10011110111001011101001010100101101010011100011111101000111000010011101011221221211222222111112112122221121222212121111222111111212221212121112211111111111111111111", "positions_angstrom": [[9.578, 6.107, 15.673], [10.06, 7.42, 6.509], [2.42, 7.739, 7.647], [3.824, 8.129, 9.921], [2.273, 10.472, 15.007], [0.729, 3.541, 9.692], [6.615, 4.483, 10.633], [6.4, 3.985, 7.055], [7.291, 0.655, 11.346], [6.275, 3.21, 13.526], [1.159, 1.147, 12.246], [7.18, 6.887, 6.202], [9.618, 8.591, 7.56], [5.211, 4.039, 12.662], [2.889, 2.609, 8.571], [0.872, 8.961, 9.884], [0.112, 4.724, 10.668], [7.839, 3.918, 9.756], [6.654, 5.325, 6.112], [10.163, 8.058, 12.05], [2.307, 5.9, 5.851], [6.117, 7.909, 5.472], [5.147, 4.74, 11.23], [0.992, 3.598, 7.045], [4.112, 4.065, 10.218], [8.722, 7.001, 5.643], [0.701, 6.239, 10.393], [6.251, 1.048, 8.619], [8.091, 9.01, 7.925], [0.921, 4.159, 15.186], [3.432, 8.661, 8.497], [4.847, 8.556, 12.334], [1.024, 10.335, 16.107], [0.709, 1.144, 8.493], [8.204, 2.292, 9.778], [4.889, 4.062, 7.625], [9.24, 7.856, 13.379], [2.571, 5.163, 8.326], [4.986, 8.916, 6.097], [2.29, 7.706, 11.858], [1.454, 10.438, 9.399], [3.068, 9.099, 14.953], [0.806, 8.001, 5.605], [0.138, 6.085, 7.269], [6.625, 2.439, 6.474], [5.555, 1.761, 13.761], [9.924, 1.102, 12.242], [9.54, 6.405, 14.068], [1.778, 2.484, 12.771], [9.075, 4.804, 10.185], [3.878, 7.669, 11.459], [2.778, 10.134, 8.49], [0.878, 7.73, 11.028], [1.266, 2.675, 8.38], [3.678, 4.028, 8.691], [6.469, 0.862, 6.994], [10.619, 4.374, 12.229], [8.269, 1.394, 12.412], [8.726, 7.412, 16.268], [7.447, 4.266, 8.254], [7.717, 10.283, 6.938], [4.834, 8.659, 7.703], [3.55, 8.438, 5.41], [7.446, 0.813, 9.722], [1.484, 5.181, 7.1], [7.299, 7.582, 7.688], [1.736, 0.622, 10.864], [8.072, 9.83, 9.353], [1.301, 0.137, 13.591], [5.354, 0.035, 6.069], [4.613, 6.219, 11.472], [2.321, 7.546, 6.032], [3.137, 1.243, 15.52], [6.258, 1.006, 16.041], [4.506, 4.376, 23.372], [6.952, 7.87, 23.419], [0.97, 2.71, 17.392], [7.271, 6.118, 21.607], [8.388, 0.871, 21.887], [2.111, 6.095, 18.534], [4.551, 6.115, 21.411], [10.122, 2.073, 14.681], [3.39, 7.996, 19.839], [9.805, 9.618, 21.41], [8.389, 4.37, 21.893], [9.759, 7.871, 23.368], [4.505, 0.871, 23.362], [3.14, 7.868, 21.889], [6.947, 0.866, 23.412], [7.657, 4.361, 17.985], [0.68, 0.764, 19.063], [8.404, 3.825, 19.727], [9.881, 9.733, 19.398], [8.916, 2.542, 17.473], [9.753, 0.873, 23.364], [5.779, 0.828, 19.328], [10.788, 6.196, 19.414], [11.053, 6.118, 22.996], [8.544, 8.178, 19.782], [3.14, 4.37, 21.893], [5.805, 9.616, 22.991], [7.27, 2.621, 21.605], [2.025, 9.619, 21.609], [4.9, 2.521, 16.016], [3.253, 0.79, 19.712], [6.95, 4.366, 23.423], [11.005, 4.291, 19.49], [9.799, 2.624, 21.411], [5.802, 6.117, 22.999], [3.137, 0.87, 21.892], [4.55, 2.626, 21.413], [7.497, 7.61, 18.12], [8.392, 7.868, 21.893], [4.915, 2.892, 19.348], [2.021, 6.118, 21.602], [0.546, 6.602, 16.252], [8.985, 6.034, 18.483], [6.176, 9.184, 17.484], [10.055, 2.587, 19.255], [9.757, 4.376, 23.369], [4.553, 9.616, 21.407], [2.02, 2.619, 21.602], [11.013, 8.298, 18.493], [8.671, 0.881, 19.743], [5.354, 6.939, 14.734], [9.801, 9.065, 14.439], [2.359, 0.97, 17.923], [6.734, 5.941, 17.043], [11.052, 9.618, 22.998], [4.226, 6.221, 19.224], [1.702, 7.866, 23.419], [1.696, 0.87, 23.42], [5.802, 2.619, 22.998], [3.47, 4.296, 19.791], [1.7, 4.366, 23.419], [5.852, 4.714, 19.179], [4.509, 7.869, 23.361], [4.762, 9.525, 19.286], [11.051, 2.619, 22.996], [4.637, 8.588, 16.147], [6.321, 3.878, 14.995], [10.449, 8.553, 16.588], [7.276, 9.617, 21.599], [9.799, 6.121, 21.41], [5.877, 9.349, 14.637], [3.598, 9.805, 17.566], [5.336, 5.696, 15.956], [7.337, 0.812, 17.873], [8.952, 9.647, 17.531], [7.69, 7.969, 13.032], [8.121, 0.518, 13.805], [6.019, 8.015, 13.506], [0.645, 3.496, 13.627], [7.724, 2.888, 12.757], [5.852, 7.612, 19.34], [6.455, 0.42, 14.464], [2.152, 4.629, 16.964], [4.31, 6.828, 17.099], [9.091, 4.635, 16.153], [4.092, 4.428, 16.001], [6.211, 2.858, 17.625], [9.967, 0.345, 14.234], [3.677, 2.512, 17.718], [10.158, 3.097, 16.169]]}, "notes_on_the_results": {"known_limit": "Where our DFT code holds a lanthanide's 4f shell in the core, it uses pslibrary's PAW files with an added f projector. That projector was set by agreement with VASP, so a repeat in VASP isn't wholly independent. "}, "run_times": ["melt and quench of 2 cells with the learned potential PET-MAD, 64 runs (164 atoms): 3,241 to 6,886 s each on 4 vCPUs (AMD EPYC, Intel Xeon).", "r²SCAN relaxation in our DFT code, 128 runs (164 atoms): 120 to 968 s each on 16 vCPUs (AMD EPYC, Intel Xeon).", "HSE06 single point in our DFT code, 4 runs (164 atoms): 566 to 756 s each on 16 vCPUs (AMD EPYC, Intel Xeon)."]}